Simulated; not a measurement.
{"formula": "Sc4Ir3Al16", "space_group": "P4/mmm", "property": "orbital make-up of the electronic states", "method": {"name": "r²SCAN, with Löwdin's projections of the states", "program": "our DFT code", "known_error": "In our tests on 61 crystals, our DFT code and VASP agreed within 0.05 eV on a centre and 1 point on a share nine times in ten, but another choice of orbitals often changes a share by 10 to 60% of itself, and typically moves a centre by 0.1 eV, or by 0.3 for an early metal's d and 0.7 for a metal's p."}, "notes": ["Our DFT code projects the states on free atoms' orbitals, made orthogonal by Löwdin's method, and our own script averages over energy, so counts and shares are approximate.", "A shell's centre is the mean energy of the middle 80% of its filled states, over all its element's atoms, and its marks are the means around their 10% and 90% points. Its count includes its share of the bonds, so a formally empty shell has one too.", "Energies are from the Fermi level, and states are counted down to −12 eV, or −17 for Sc 3d and Al 3p. A shell may have gaps between its marks, so its centre is a mean and needn't be a level. Weight in a distant band can pull a mark far out, and the centre too.", "Densities of states are of both spins, and are converged to about 5%, except beside narrow peaks and in dips. Those at the Fermi level are averaged over about 0.1 eV, so beside a steep edge they take in its tail.", "The rest of the states lies in shells that aren't named, such as most elements' outer s, or in no orbital, as between the atoms. Most metals' empty p shells aren't projected on, so their neighbours' counts and shares take in part of that weight.", "The d shell of Sc is wide enough to take in part of the neighbours' states, so its weight in the filled states and at the Fermi level can be too high.", "These states are calculated without spin–orbit coupling, which would split Ir 5d."], "values": {"filled_shells": {"Sc 3d": {"electrons_per_atom": 2.0, "centre_eV": -2.05, "lower_mark_eV": -5.3, "upper_mark_eV": -0.4}, "Ir 5d": {"electrons_per_atom": 8.3, "centre_eV": -3.66, "lower_mark_eV": -5.4, "upper_mark_eV": -1.6}, "Al 3p": {"electrons_per_atom": 2.2, "centre_eV": -3.63, "lower_mark_eV": -7.6, "upper_mark_eV": -0.9}}, "states_at_the_fermi_level_per_eV_per_atom": 0.21, "mean_states_per_eV_per_atom_in_ranges_from_the_fermi_level": {"−1.5 to 0 eV": 0.39, "−0.3 to 0 eV": 0.26, "0 to 0.3 eV": 0.22, "0 to 1.5 eV": 0.37}, "shares_at_the_fermi_level_percent": {"Al 3p": 45, "Sc 3d": 32, "Ir 5d": 12, "the rest": 11}, "states_at_the_fermi_level_per_eV_per_atom_of_its_element": {"Sc 3d": 0.38, "Ir 5d": 0.19, "Al 3p": 0.14}}, "structure": {"cell": {"a": 6.005, "c": 10.968}, "sites": [["Sc", "4i", 0, 0.5, 0.1912], ["Ir", "1a", 0, 0, 0], ["Ir", "2e", 0, 0.5, 0.5], ["Al", "2g", 0, 0, 0.2191], ["Al", "2h", 0.5, 0.5, 0.1935], ["Al", "4j", 0.2831, 0.2831, 0], ["Al", "8r", 0.2502, 0.2502, 0.3773]], "relaxed_in": "r²SCAN", "starting_structure": "a calculated one from the Alexandria database"}, "ground_state": {"method": "r²SCAN", "program": "our DFT code", "energy_above_hull_meV_per_atom": 53, "magnetic_order": "none"}, "notes_on_the_results": {"notes": ["Within 1.5 eV of the Fermi level the density of states, per eV and atom and averaged over about 0.1 eV, is highest (0.67) at the upper end of that range. Within 1.5 eV of the Fermi level it is lowest (0.20) at +0.50 eV."]}, "run_times": {"this_property": ["Our DFT code, r²SCAN single point with density of states (23 atoms, 144 k-points, 726-point k-mesh for the density of states): 29 s on 16 vCPUs (AMD EPYC)."]}}